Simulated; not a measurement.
{"property": "binding of a point defect to a dislocation", "host": "BAs", "host_structure": "zinc-blende", "dislocation": "90° Shockley partial", "burgers_vector": "1/6⟨112⟩, 1.95 Å long", "line": "⟨110⟩", "glide_plane": "{111}", "core": "B core", "form": "glide set, with the double-period reconstruction", "defect": "interstitial O", "series": ["Interstitials at the 90° Shockley partial (B core; double period) in BAs, by defect", "Interstitial O at the dislocations of BAs, by dislocation"], "definition": "The defect's energy in the perfect crystal less that at its best place found at the core, each over the same cell without it, so that a positive value means attraction. The defect is defined by the atoms added and removed, and may take any shape. The main value has the Fermi level at the middle of each method's own gap, and on each side the charge that HSE06 makes stable there, among those found. The cores' own bands keep their filling.", "cell": "A periodic cell of 576 atoms, 13.5 Å long along the line, has two straight dislocations of opposite sign, joined by a ribbon of intrinsic stacking fault. Each lies 17 Å from the nearest other, and the cell was strained to cancel its mean stress, except along the line. The two cores are chemically unlike, and can carry opposite charges, which shifts each one's electrostatic potential. One dislocation takes the defect.", "method": "Plane-wave PAW DFT in our DFT code, at 0 K, with no vibrations or spin–orbit coupling. Every run has a cutoff of 330 eV (the middle of its fade, and below the program's default for many elements), with our DFT code's larger frozen core for As, and Gaussian smearing of 0.01 eV. r²SCAN relaxed the structures, at its own lattice. The values in HSE06 and a dielectric-dependent r²SCAN hybrid (10.7% exact exchange, which is 1/ε∞ in r²SCAN) are single points on those. Each supercell's energy follows our DFT code's search for lower electronic states, magnetic ones included. The reference is a perfect supercell of 576 atoms with the same length along the line. Forces are under 0.02 eV/Å, at the k-point (¼, ¼, ¼). Charged cells have Kumagai and Oba's correction, with r²SCAN's static permittivity (a mean of 9.4), and the two cells are aligned by the potential at the atoms farthest from the cores. A charge counts only where our own test finds its carriers bound to the defect, and not spread through the cell or along a core. A carrier that only a hybrid's own relaxation would trap is missed.", "search": "At the core the learned potential PET-MAD made 96 relaxations, from unlike hollows and other places and from random leaps. At each charge of the main search another learned potential relaxed 76 starts. In 144 more in all, the interstitial had changed places with a near atom. DFT relaxed 14 structures: the lowest of those, and at other charges its own lowest and some with a bond opened. The perfect crystal was searched likewise, with 3 in DFT.", "known_errors": "This kind of calculation missed its small check against measurements. In Si, r²SCAN binds neutral O 44% and neutral B 90% more strongly than measured, and neutral Au 53% more weakly, though measurements average over sites. A weaker check of sites, mostly against images of nitride alloys, passed with 9 of 10: in eight cases in GaN, AlN and diamond (four from one experiment) r²SCAN puts the solute on the observed side of the core, as its size alone would, and in GaN it picks the dislocation that gathers more Al, but not the one that gathers more Mg. Binding energies in other hosts, and the charge levels, are unchecked. In 15 repeats, a cell with 1.8 times the atoms changed r²SCAN's binding by 0.025 eV (3%) on average, and by up to 0.08 eV (20%) for a charged dopant in GaAs. In 5, a longer line changed it by 0.016 eV (1%) on average. In 29 random cases, two searches from different seeds, one twice as wide and neither with exchanges of atoms, gave main values within 0.05 eV in 25. For a vacancy and an interstitial in SiC they differed by 0.6 and 0.7 eV (19 and 66%). In 6 cases the energy at some charge differed by over 0.1 eV, so the other charges and the levels are less sure. On 67 bindings in 14 semiconductors, r²SCAN in VASP differed by 0.024 eV (2%) on average, and at most by 0.18 eV (43%), for Cu in InP. That leaves out five in which VASP ended in another spin state, and those in which it gave no value. In 58 tests of r²SCAN, PBEsol and RPBE on small cells, these settings gave forces within 0.5% of those at 600 eV with the default cores.", "doubts": ["Some of these results are doubtful; see the notes after them."], "charge": {"at_the_core": 0, "in_the_perfect_crystal": 0}, "binding_energy_eV": {"r²SCAN": 2.34, "HSE06": 2.34, "dielectric-dependent r²SCAN hybrid": 2.38}, "by_charge": {"+2": {"r²SCAN at the core": "2 B at 1.37–1.39 Å, 0.0 μB, but not stable while the clean core is neutral, so the core itself may hold these carriers", "r²SCAN in the perfect crystal": "not calculated"}, "+1": {"r²SCAN at the core": "2 B at 1.37–1.39 Å, 1.0 μB, but not stable while the clean core is neutral, so the core itself may hold these carriers", "r²SCAN in the perfect crystal": "not calculated"}, "0": {"r²SCAN at the core": "2 B at 1.37–1.40 Å, 0.0 μB", "r²SCAN in the perfect crystal": "1 B + 1 As at 1.38–1.72 Å, 0.0 μB", "binding_eV": {"r²SCAN": 2.34, "HSE06": 2.34}}, "−2": {"r²SCAN at the core": "changes the other dislocation's bonds, probably by passing carriers to it", "r²SCAN in the perfect crystal": "leaves electrons in a band"}}, "charge_levels": {"about": "Transitions between the charges that count, in eV above the perfect crystal's valence edge, so with no shallow, hydrogen-like ones. HSE06 has only the charges that r²SCAN makes stable in or near its gap, at the core or in the crystal. The core's are given only within the window in which the clean core stays neutral, as judged by the clean array's bands and by opening a bond to trap two carriers.", "r²SCAN": {"crystal's_gap": 1.4, "in_the_perfect_crystal": "none found", "window": [0.11, 0.54], "at_the_core": "none found", "binding_eV_with_the_Fermi_level_at_the_window's_ends": [2.34, 2.34]}, "HSE06": {"crystal's_gap": 1.84, "in_the_perfect_crystal": "none found", "window": [0.13, 0.98], "at_the_core": "none found", "binding_eV_with_the_Fermi_level_at_the_window's_ends": [2.34, 2.34]}}, "by_place": {"about": "r²SCAN's binding at each unlike place that it relaxed, with the charge 0 there and in the perfect crystal.", "columns": ["x from the core's middle (Å)", "y", "the clean site's volume (% over the crystal's)", "nearest atoms", "binding (eV)"], "rows": [[1.4, -0.1, -0.8, "2 B at 1.37–1.40 Å", 2.34], [-1.4, -0.2, -0.6, "2 B at 1.37–1.40 Å", 2.33], [2.1, -0.5, 0.8, "1 B + 1 As at 1.41–1.76 Å", 1.78], [-2.1, -0.5, 0.7, "1 B + 1 As at 1.41–1.77 Å", 1.77]]}, "structures_in_r²SCAN": {"about": "Of the main states. Atoms are given in Å from the guest, with z along the line, and at the core y normal to {111}. The crystal's nearest neighbours are 2.07 Å apart. An interstitial's clean site is the six nearest atoms of the clean cell. A Löwdin charge depends on its basis, and suits only a comparison of the two places.", "clean_core": {"period_ang": 6.77, "in_6.77_ang_of_line": {"rings_of_3_4_5_or_7_atoms": {"5": 4, "7": 8}, "atoms_without_their_four_usual_neighbours": {"B bonded to 3 As and 1 B": 4}}, "shortest_and_longest_bonds_ang": {"B–As": [2.0, 2.22], "B–B": [1.79, 1.79]}, "least_and_greatest_bond_angle_deg": [91, 134]}, "at_the_core": {"ang_from_the_core's_middle": 1.4, "side": "level with its middle", "clean_site's_Voronoi_volume_percent_over_the_crystal's": -0.8, "nearest_atoms": "2 B at 1.37–1.40 Å", "host_atoms_that_moved_over_0.3_bonds": 0, "Lowdin_charge_e": -0.44, "moment_added_to_the_cell_muB": 0.0, "atoms": ["O 0.00 0.00 0.00", "B 1.34 0.27 -0.13", "B -1.09 0.23 0.85", "As -2.25 -0.58 -0.60", "As 2.16 -0.58 1.52", "As 1.47 2.31 -0.27", "As 2.04 -0.55 -1.90", "As -1.41 2.28 1.30", "As -0.88 -0.54 2.83", "B -1.59 -2.60 -0.36", "B 0.50 2.97 1.40", "B 1.11 0.11 3.14", "B -2.15 0.27 -2.59", "As -1.49 2.22 -2.08", "B 1.73 -2.63 1.41", "B 0.46 2.88 -1.98", "As -0.38 -3.27 1.33", "B 1.71 -2.62 -1.93"]}, "in_the_perfect_crystal": {"nearest_atoms": "1 B + 1 As at 1.38–1.72 Å", "host_atoms_that_moved_over_0.3_bonds": 0, "Lowdin_charge_e": -0.59, "moment_added_to_the_cell_muB": 0.0, "relaxation_volume_from_the_cell's_pressure_ang3": 12.5, "atoms": ["O 0.00 0.00 0.00", "B 1.13 0.66 -0.42", "As -1.62 -0.27 -0.49", "As 2.03 -0.07 1.28", "B -1.29 -2.28 -0.50", "B -2.30 0.56 1.24", "As 0.89 2.70 -0.49", "As 1.87 -0.08 -2.20", "B 1.82 -2.14 1.20", "B 0.85 0.59 2.87", "As -0.18 -2.82 1.18", "As -1.14 -0.11 2.85", "B -2.19 0.59 -2.23", "B 1.79 -2.16 -2.16", "B -0.15 3.33 1.20", "As -0.19 -2.85 -2.17", "As -2.13 2.63 1.19"]}}, "notes_on_the_results": {"doubts": ["In r²SCAN the clean cell would itself take up charge at that Fermi level, so the neutral line isn't the true reference there."]}, "run_times": ["r²SCAN relaxation of the host alone in the dipole's cell, with a search for lower electronic states, in our DFT code (576 atoms): 20 s on one H100.", "a search of a defect's sites and shapes, with the learned potential PET-MAD, 2 runs (576 atoms): 495 to 759 s each on 16 vCPUs (AMD EPYC).", "r²SCAN relaxation of the defect in the dipole's cell, with a search for lower electronic states, in our DFT code, 14 runs (577 atoms): 21 to 46 s each on one H100.", "relaxations with a learned potential, and not DFT, 11 runs (577 atoms): 7 to 19 s each on one shared H100.", "HSE06 single point of the defect in the dipole's cell, with a search for lower electronic states, in our DFT code, 3 runs (577 atoms): 39 to 46 s each on one H100.", "HSE06 single point of the host alone in the dipole's cell, with a search for lower electronic states, in our DFT code (576 atoms): 34 s on one H100.", "r²SCAN relaxation of carriers that the clean core traps, in the dipole's cell, with a search for lower electronic states, in our DFT code, 2 runs (576 atoms): 23 to 40 s each on one H100.", "dielectric-dependent r²SCAN hybrid single point of the defect in the dipole's cell, with a search for lower electronic states, in our DFT code (577 atoms): 55 s on one H100.", "dielectric-dependent r²SCAN hybrid single point of the host alone in the dipole's cell, with a search for lower electronic states, in our DFT code (576 atoms): 42 s on one H100.", "r²SCAN relaxation of the host alone in the perfect supercell, with a search for lower electronic states, in our DFT code (576 atoms): 20 s on one H100.", "r²SCAN relaxation of the defect in the perfect supercell, with a search for lower electronic states, in our DFT code, 3 runs (577 atoms): 23 to 26 s each on one H100.", "HSE06 single point of the defect in the perfect supercell, with a search for lower electronic states, in our DFT code (577 atoms): 38 s on one H100.", "HSE06 single point of the host alone in the perfect supercell, with a search for lower electronic states, in our DFT code (576 atoms): 38 s on one H100.", "dielectric-dependent r²SCAN hybrid single point of the defect in the perfect supercell, with a search for lower electronic states, in our DFT code (577 atoms): 47 s on one H100.", "dielectric-dependent r²SCAN hybrid single point of the host alone in the perfect supercell, with a search for lower electronic states, in our DFT code (576 atoms): 47 s on one H100."]}